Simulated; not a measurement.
{"fragment": "OH", "formula": "HO", "covered_by": "AlCl*, 3 in the cell, or 3.0 a nm²", "face": "RhAl(110)", "about": "Part of a network of reactions for the thermal atomic layer deposition of RhAl on itself. The slab was cut from the crystal at rev-vdW-DF2's lattice (a = 2.990 Å), and is 6.4 Å thick, with its lowest 50% of atoms held and Al and Rh outermost. In rev-vdW-DF2 it had the lowest surface energy of 8 endings of 5 low-index faces that aren't polar, each in its smallest cell, at chemical potentials midway between those of the film's equilibria with its two neighbouring solids. In rev-vdW-DF2's tests of this slab with Cl, CO and an adatom, a finer k-mesh than the energies' moved an energy of adsorption by up to 0.04 eV (2.3%), a wider cell (where the site was the same) by 0.009 eV (0.5%), and more held layers by 0.06 eV (3.7%), where the percentages are of those energies' mean size.", "method": "Plane-wave PAW DFT in our DFT code. rev-vdW-DF2 made the structures and vibrations, from starts that learned potentials proposed, and r²SCAN+rVV10, optB88-vdW and RPBE are single points on those structures. optB88-vdW is close kin to rev-vdW-DF2, so their agreement shows little. RPBE has no dispersion, so it binds large fragments too weakly, to the slab and to each other. A star marks what is adsorbed. Energies are electronic, with no zero-point energy unless they say so. PET-MAD ran with D3 dispersion. The slab is Al32Rh32, with its lowest 32 atoms held, in a cell of 1.01 nm² by 22.5 Å, with a dipole correction. Its k-mesh is 2×2 shifted for structures and 3×3 for energies, which are extrapolated from a Gaussian smearing of 0.2 eV. Each energy had a search for lower electronic states. rev-vdW-DF2's also tested for a magnet, and the other methods have spin only where it found one. In a bond or a structure the slab's atoms are marked (s) and the layer's (l), and z is from the slab's highest atom under the layer alone. Atoms count as bonded within 1.22 times the sum of their covalent radii plus 0.1 Å, and hollows of different stacking aren't told apart. Wavenumbers are with the slab held still, so by the reduced mass the stretch of a bond to one of its atoms is too low, by up to about half where that atom is much the lighter. The layer is held still too, so the stretch of a heavy atom's bond to one of its light atoms can be several times too low. The layer's copies are spectators, and whatever the equation names is added to them. Every structure has that same count, which stay whole on the slab but are arranged anew, and its energy is taken against the layer alone, as its own search arranged it, which needn't be the lowest way. What is added can squeeze the spectators into the rest of a small cell, which can cost more than on a wide face at this coverage. Only a metal atom that is added, bare or in a complex, may bond to spectators, and not if one of its ligands is their like. Any other bond to one counts as another species, and so as another step. Whether such a layer would form, or last at a process's temperature, isn't tested here.", "the_layer_alone_in_rev-vdW-DF2": {"copies_by_their_bonds": {"Al to 2 Al and 2 Rh": 3}}, "known_errors": ["Against 9 binding energies of H, O and small molecules on Ru, Rh and Ir, derived from measurements, the mean absolute error was 0.33 eV (29% of the mean size) in rev-vdW-DF2, 0.49 (43%) in r²SCAN+rVV10, 0.33 (29%) in optB88-vdW and 0.29 (25%) in RPBE. In rev-vdW-DF2, all of them were too strong. RPBE's error is mostly that of NH₃ and two alkanes, which it binds too weakly or not at all. In rev-vdW-DF2, 7 differences between them of over 0.2 eV (0.61 on average) were 25% off, and 100% had the right sign. So rev-vdW-DF2 missed our pass mark (0.2 eV and 25%, with differences under 50% off and 85% right in sign). Trends between faces are barely tested. No measured case had a halogen, a precursor or a large ligand, or was on Mo or a compound.", "That check is of clean faces. Among spectators only two values were checked, water's binding among O on Ru and CO's barrier to burning among O on Rh (with 0.44 of a layer, against the measured 0.5), and the mean absolute error was 0.18 eV (20% of the mean size) in rev-vdW-DF2, 0.33 (37%) in r²SCAN+rVV10, 0.18 (21%) in optB88-vdW and 0.27 (30%) in RPBE. These are too few for a pass.", "A lower arrangement may exist. A fragment that is no step's reactant has seldom had such a start.", "Of 161 random states and tops on covered faces, a search twice as long from another seed found one lower by over 0.1 eV for 29 (18%), by 1.12 eV at most, and only a higher one for 25. It found one for 1 of the 2 that had none.", "In 14 random cases with no spin in the narrower cells, VASP's r²SCAN+rVV10 gave the saddles' heights over their two ends within 0.008 eV of this program's on average (1.0% of their mean size), and 0.04 eV at worst."], "search": "The learned potential PET-MAD relaxed 72 starts, and then 32 changes to the lowest. Some were set aside, as it bonded to a spectator (13 starts). Another learned potential relaxed the lowest again. DFT relaxed 5 of the proposed structures.", "reaction": "H2O(g) → OH* + 0.5 H2(g)", "its_energy_eV": {"covered": {"rev-vdW-DF2": -0.64, "r²SCAN+rVV10": -0.86, "optB88-vdW": -0.72, "RPBE": -0.14, "range": "0.72 eV, 122% of their mean size (0.22 eV without RPBE)", "signs": "agree"}, "clean": {"rev-vdW-DF2": -0.68, "r²SCAN+rVV10": -0.76, "optB88-vdW": -0.76, "RPBE": -0.18}}, "rise_from_the_clean_face_eV": {"rev-vdW-DF2": 0.04, "r²SCAN+rVV10": -0.1, "optB88-vdW": 0.04, "RPBE": 0.04, "range": "0.14 eV, of values near zero (0.14 eV without RPBE)", "signs": "differ"}, "in_rev-vdW-DF2": {"bonded": "O to 1 Al", "bonded_on_the_clean_face": "O to 2 Al and 1 Rh", "bonds_to_the_slab_Å": {"O1–Al(s)": [1.79]}, "own_bonds_Å": {"O1–H2": 0.97}, "bader_charge_e": -0.76, "bader_charges_e": {"O1": -1.35, "H2": 0.59}, "work_function_eV": {"the_layer_alone": 5.72, "with_it": 5.46}, "to_the_nearest_spectators_Å": ["O1–Al(l) 4.36", "O1–Al(l) 4.36", "O1–Al(l) 6.08"], "structure_Å": "O1 0.00 0.00 1.33; H2 0.02 -0.02 2.30; Al(s) 1.04 -0.73 0.07; Al(l) 4.29 0.64 1.77; Al(l) 0.84 -4.25 1.77; Al(l) -4.30 -4.28 1.77"}, "run_times": ["a search for a fragment's layers with the learned potential PET-MAD (86 atoms): 1,918 s on 16 vCPUs (AMD EPYC).", "anneals by molecular dynamics, and relaxations with a learned potential, and not DFT (70 atoms): 105 s on one shared H100.", "relaxations with a learned potential, and not DFT, 2 runs (70 to 72 atoms): 1 s each on one shared H100.", "rev-vdW-DF2 relaxation of a slab in our DFT code, 10 runs (70 to 72 atoms): 45 to 227 s each on 16 vCPUs (AMD EPYC, Intel Xeon).", "rev-vdW-DF2 single point on a slab in our DFT code, with a search for lower electronic states, 5 runs (70 to 72 atoms): 18 to 591 s each on 16 vCPUs (AMD EPYC, Intel Xeon).", "a search for a fragment's poses with the learned potential PET-MAD (66 atoms): 44 s on 16 vCPUs (AMD EPYC).", "a search for a fragment's poses among spectators with the learned potential PET-MAD (72 atoms): 151 s on 16 vCPUs (AMD EPYC).", "r²SCAN+rVV10 single point on a slab in our DFT code, with a search for lower electronic states, 2 runs (70 to 72 atoms): 96 to 230 s each on 16 vCPUs (AMD EPYC, Intel Xeon).", "optB88-vdW single point on a slab in our DFT code, with a search for lower electronic states, 2 runs (70 to 72 atoms): 29 to 64 s each on 16 vCPUs (AMD EPYC, Intel Xeon).", "RPBE single point on a slab in our DFT code, with a search for lower electronic states, 2 runs (70 to 72 atoms): 24 to 42 s each on 16 vCPUs (AMD EPYC, Intel Xeon).", "rev-vdW-DF2 force constants of an adsorbate by finite differences in our DFT code (72 atoms): 410 s on 16 vCPUs (Intel Xeon)."]}